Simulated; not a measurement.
{"formula": "C10H14B2CdCl4N2O4", "space_group": "P-1", "property": "orbital make-up of the electronic states", "method": {"name": "r²SCAN+rVV10, with Löwdin's projections of the states", "program": "our DFT code", "known_error": "In our tests on 61 crystals, our DFT code and VASP agreed within 0.05 eV on a centre and 1 point on a share nine times in ten, but another choice of orbitals often changes a share by 10 to 60% of itself, and typically moves a centre by 0.1 eV, or by 0.3 for an early metal's d and 0.7 for a metal's p."}, "notes": ["Our DFT code projects the states on free atoms' orbitals, made orthogonal by Löwdin's method, and our own script averages over energy, so counts and shares are approximate.", "A shell's centre is the mean energy of the middle 80% of its filled states, over all its element's atoms, and its marks are the means around their 10% and 90% points. Its count includes its share of the bonds, so a formally empty shell has one too.", "In our tests against measurement (in arXiv:1505.05245 and arXiv:2007.11150), r²SCAN put the d states of Zn and Cd 1.6 to 3.2 eV too high.", "Energies are from the valence-band top, and states are counted down to −12 eV, or −17 for Cd 4d. A shell may have gaps between its marks, so its centre is a mean and needn't be a level. Weight in a distant band can pull a mark far out, and the centre too.", "The shares of the highest filled and the lowest empty state are means over any states that are degenerate with them. Those within 0.3 eV can differ, since a flatter band nearby can outweigh that state.", "The rest of the states lies in shells that aren't named, such as most elements' outer s, or in no orbital, as between the atoms. Most metals' empty p shells aren't projected on, so their neighbours' counts and shares take in part of that weight.", "The remaining notes are on the crystal's structure and ground state.", "The gap in r²SCAN+rVV10 is typically 20 to 30% too narrow, by our tests."], "caution": "Some of these results are doubtful; see the notes after them.", "values": {"filled_shells": {"N 2p": {"electrons_per_atom": 3.5, "centre_eV": -6.94, "lower_mark_eV": -11.3, "upper_mark_eV": -2.5}, "H 1s": {"electrons_per_atom": 0.6, "centre_eV": -6.43, "lower_mark_eV": -10.3, "upper_mark_eV": -3.3}, "Cd 4d": {"electrons_per_atom": 10.0, "centre_eV": -6.27, "lower_mark_eV": -6.4, "upper_mark_eV": -5.8}, "B 2p": {"electrons_per_atom": 1.3, "centre_eV": -5.05, "lower_mark_eV": -8.7, "upper_mark_eV": -2.8}, "C 2p": {"electrons_per_atom": 2.8, "centre_eV": -4.99, "lower_mark_eV": -10.1, "upper_mark_eV": -1.6}, "O 2p": {"electrons_per_atom": 4.9, "centre_eV": -4.2, "lower_mark_eV": -8.3, "upper_mark_eV": -1.8}, "Cl 3p": {"electrons_per_atom": 5.7, "centre_eV": -0.96, "lower_mark_eV": -2.6, "upper_mark_eV": -0.2}}, "shares_within_0.3_eV_of_the_valence_band_top_percent": {"Cl 3p": 92, "Cd 4d": 3, "C 2p": 3, "O 2p": 1, "the rest": 1}, "shares_within_0.3_eV_of_the_conduction_band_bottom_percent": {"C 2p": 73, "N 2p": 19, "B 2p": 2, "O 2p": 1, "Cl 3p": 1, "the rest": 4}, "shares_of_the_highest_filled_state_percent": {"Cl 3p": 93, "C 2p": 4, "Cd 4d": 1, "N 2p": 1, "the rest": 1}, "shares_of_the_lowest_empty_state_percent": {"C 2p": 72, "N 2p": 20, "B 2p": 1, "O 2p": 1, "the rest": 4}}, "structure": {"cell": {"a": 6.87, "b": 9.03, "c": 14.359, "alpha": 95.25, "beta": 103.66, "gamma": 108.29}, "sites": [["N", "2i", 0.1595, 0.4791, 0.2226], ["N", "2i", 0.2757, 0.4138, 0.8654], ["H", "2i", 0.1098, 0.2394, 0.1956], ["H", "2i", 0.1175, 0.2147, 0.3695], ["H", "2i", 0.1625, 0.4913, 0.1518], ["H", "2i", 0.1737, 0.4562, 0.4855], ["H", "2i", 0.2186, 0.7186, 0.2506], ["H", "2i", 0.2166, 0.1749, 0.8343], ["H", "2i", 0.2559, 0.0732, 0.5053], ["H", "2i", 0.2461, 0.921, 0.3627], ["H", "2i", 0.2505, 0.3997, 0.9322], ["H", "2i", 0.2785, 0.8399, 0.5935], ["H", "2i", 0.2815, -0.0036, 0.735], ["H", "2i", 0.3458, 0.6551, 0.8986], ["H", "2i", 0.369, 0.4596, 0.6188], ["H", "2i", 0.4133, 0.6974, 0.7365], ["Cd", "2i", 0.2462, 0.9354, 0.0534], ["B", "2i", 0.245, 0.7637, 0.4561], ["B", "2i", 0.2653, 0.1468, 0.64], ["C", "2i", 0.1326, 0.3382, 0.2505], ["C", "2i", 0.1392, 0.3279, 0.3465], ["C", "2i", 0.1726, 0.4637, 0.4106], ["C", "2i", 0.1962, 0.613, 0.2835], ["C", "2i", 0.204, 0.611, 0.3807], ["C", "2i", 0.2565, 0.2838, 0.8055], ["C", "2i", 0.2863, 0.2949, 0.7138], ["C", "2i", 0.3319, 0.5597, 0.8434], ["C", "2i", 0.3407, 0.4462, 0.6891], ["C", "2i", 0.3657, 0.5793, 0.7537], ["O", "2i", 0.2556, 0.9076, 0.4309], ["O", "2i", 0.2568, 0.0035, 0.6659], ["O", "2i", 0.2598, 0.1671, 0.5471], ["O", "2i", 0.2644, 0.7448, 0.5499], ["Cl", "2i", 0.1732, 0.2027, 0.0272], ["Cl", "2i", 0.2261, 0.9929, 0.2317], ["Cl", "2i", 0.2633, 0.6557, 0.0589], ["Cl", "2i", 0.3317, 0.9323, 0.8789]], "relaxed_in": "r²SCAN+rVV10", "starting_structure": "a measured one from the Crystallography Open Database"}, "ground_state": {"method": "r²SCAN+rVV10", "program": "our DFT code", "energy_above_hull_meV_per_atom": 184, "magnetic_order": "none"}, "notes_on_the_results": {"notes": ["What a shell has below the lowest energy that is counted, as in the 2s bands of N, O and F, is left out, so its count can be short. That limit may run through a band here, so the marks and centres of N 2p, H 1s and C 2p may depend on it."]}, "run_times": {"this_property": ["Our DFT code, r²SCAN+rVV10 single point with density of states (74 atoms, 36 k-points, 252-point k-mesh for the density of states): 3.6 min on 16 vCPUs (AMD EPYC)."]}}